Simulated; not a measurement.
{"title": "First ligand exchange, on hydroxylated α-Al₂O₃(0001), with 5.1 terminal OH and 5.1 bridging OH per nm²: SiH₂Cl₂ binds at O–H and loses Cl as HCl", "sort": "first ligand exchange", "process": "Steps of this sort occur in a precursor's half-cycle of atomic layer deposition. These molecules and this surface are one of many combinations that were calculated for comparison, and need not be a working process.", "equation": "O–H* + SiH₂Cl₂ → O–SiH₂Cl* + HCl", "notation": "A star marks what is bound to the surface.", "surface": "hydroxylated α-Al₂O₃(0001), with 5.1 terminal OH and 5.1 bridging OH per nm²", "molecules": ["SiH₂Cl₂, dichlorosilane (DCS)", "HCl, hydrogen chloride"], "series": [{"series": "on several surfaces: SiH₂Cl₂ binds at X–H and loses Cl as HCl", "what_changes": "the surface", "here": "hydroxylated α-Al₂O₃(0001), with 5.1 terminal OH and 5.1 bridging OH per nm²"}, {"series": "on hydroxylated α-Al₂O₃(0001), with 5.1 terminal OH and 5.1 bridging OH per nm²: SiH₂L₂ binds at O–H and loses L as HL", "what_changes": "the ligand L", "here": "Cl"}, {"series": "on hydroxylated α-Al₂O₃(0001), with 5.1 terminal OH and 5.1 bridging OH per nm²: a precursor of Si binds at O–H and loses Cl as HCl", "what_changes": "the rest of the precursor", "here": "SiH₂Cl₂"}], "method": {"slab": "The slab was cut from the bulk crystal, with 4 Al–O₃–Al layers, of which the lowest is held. Water was split on it, at places that were sought with the learned potential PET-MAD and ranked in r²SCAN+rVV10. Its back has the same ending, which is held too. The cell has r²SCAN+rVV10's own lattice constants. For this record DFT relaxed all but the 56 held atoms of the slab's 182 (Al₅₆H₂₈O₉₈), in a periodic cell of 12.58 by 12.58 Å at 120° (1.37 nm²) that is 27.5 Å high. Any DFT that went into making the slab beforehand, as for its lattice constants, was done in our DFT code, another plane-wave PAW code.", "dft": "Plane-wave PAW DFT in VASP 6.6.1, with a cutoff of 500 eV, the Γ point alone, Gaussian smearing of 0.01 eV and a dipole correction. Each gas is one molecule in a box, at the same cutoff. The PAW datasets are VASP's Al, Cl_h, H_GW, O_GW_new and Si, whose projectors are applied in real space on slabs. Structures were converged on r²SCAN+rVV10's own forces, to 0.03 eV/Å unless a doubt says otherwise, by our optimiser, in which a learned potential only chooses the next point. Each energy is then a single point from a fresh start, with its total moment held at a whole number. Where a closed shell on a slab had orbitals that polarise easily, or a narrow gap, a start with opposed moments was tried too, and a triplet if that won, if the gap was narrow or, in r²SCAN+rVV10, if one atom had filled and empty levels close together. A molecule with a small gap was tried at other total moments. Other methods began from r²SCAN+rVV10's moments, and on a slab kept an open shell's total. The lowest state is given, and that search can miss a lower one. The values in HSE06-D3(BJ), rev-vdW-DF2 and RPBE are such single points on r²SCAN+rVV10's structures, and not those methods' own minima or saddles. RPBE has no dispersion term, so can put a state that dispersion binds, as it does a large adsorbed molecule, far too high. Short launches in RPBE start each run, seed its spins, and print the charges of r²SCAN+rVV10's orbitals, which they then hold still. Their energies and forces, of which VASP can warn, aren't used.", "search": "Paths were searched with the potential PET-MAD (PET-MAD-S 1.6, learned from r²SCAN without spin), with D3(BJ) added. From 16 choices of reacting atoms it relaxed 288 poses with the bonds half made, tried to climb from 34 of them to saddles, and drove the bonds from 20 other starts, and found 17 paths, repeats included. The choices were of these sorts: at an OH bonded to one Al, with that group's own hydrogen; at an OH bonded to three Al, with that group's own hydrogen; at an OH bonded to three Al, with the proton of a neighbour, an OH bonded to one Al; at an OH bonded to one Al, with the proton of a neighbour, an OH bonded to three Al; at an O atom bonded to three Al, with the proton of a neighbour, an OH bonded to three Al. A second learned potential made 183 further searches for saddles and relaxed 200 poses of the adsorbed gas. The path that is given began as the second potential's proposal. 5 of the lowest paths were then tried in DFT. Each saddle has a negative curvature in DFT, and was followed down on both sides. A lower path, or another reaction altogether, may exist. Any barrier between the gas and the path's start wasn't searched for in DFT.", "zero_point_terms": "They are harmonic, from the vibrations of 8 atoms at and around the reacting bonds, with all the others held. Each is for r²SCAN+rVV10's own states, and needn't suit a method whose value is between others. DFT's are from central differences of 0.03 Å, which soften the turning of an X–H, so that a free H₂'s or HF's reads up to about 200i cm⁻¹. "}, "known_errors": ["This sort of step missed our check against measurements. Against 4 measured apparent activation energies, of silanes with silica's OH and of water with Al–CH₃, with zero-point terms added, r²SCAN+rVV10 was off by 0.27 eV on average (31% of their mean size), and too low in 2. On the same structures the error was 0.26 eV (30%) in HSE06-D3(BJ), 0.28 eV (33%) in rev-vdW-DF2, 0.48 eV (56%) in RPBE. Of 5 differences over 0.3 eV between those cases, r²SCAN+rVV10 had the right sign in 3, and was off by 0.45 eV (55%) on average. One reference was measured in supercritical CO₂, and one is our slope through two measured rates. No barrier of a metal precursor, or on a nitride, was checked. As a rough test of energies, one molecule's ligand exchanges in r²SCAN+rVV10 released this share of a whole cycle's measured heat, which includes the film's condensation: 72% for Al₂O₃. These checks, and any counts of repeated searches, are from calculations in our DFT code, another code. On our DFT code's structures for 81 cases, VASP's barriers and energies differed from that code's by a mean 0.016 eV in r²SCAN+rVV10 (1.4% of their mean size), by 0.009 eV or less in HSE06-D3(BJ) and RPBE (under 1%), and by 0.031 eV in rev-vdW-DF2 (3%). In the 38 quickest of 64 cases that were repeated whole, r²SCAN+rVV10's values differed by a median 0.013 eV (1%). But three of those searches ended with another path or site, and had values up to fourfold, or 1.5 eV, apart.", "In 97 random steps of this kind, searched with one potential, a second search with twice the tries found a path more than 0.1 eV lower, or one with no barrier, in 16, where barriers averaged 0.9 eV. Three slower ones hadn't ended, and neither search can find a mechanism that wasn't among its routes.", "In our DFT code, a finer k-mesh moved barriers and reaction energies by under 0.01 eV on average (under 1%), and by 0.17 eV at most.", "Energies are electronic ones, extrapolated to no smearing, with no zero-point, thermal or entropy terms and no spin–orbit coupling. They hold for this slab and coverage, and the slab's size wasn't varied for this case."], "doubts": ["Some of these results are doubtful; see the notes after them."], "reacting_bonds": {"site_and_mechanism": "at an OH bonded to one Al, with that group's own hydrogen", "bonds_to_form": ["H177–Cl186", "Si183–O170"], "bonds_to_break": ["O170–H177", "Si183–Cl186"]}, "outcome": "Two saddles were found on the path.", "values": [{"quantity": "barrier, for a part of the step", "definition": "The energy of saddle 1 less that of the path's start. It's the path's largest rise from a minimum to a later saddle.", "eV": {"r²SCAN+rVV10": 0.22, "HSE06-D3(BJ)": 0.2, "rev-vdW-DF2": 0.21, "RPBE": 0.52}, "agreement": "The slab's 3 methods with dispersion span 0.02 eV, or 9% of r²SCAN+rVV10's value.", "zero_point_term_to_add_eV": {"r²SCAN+rVV10": 0.02}}, {"quantity": "saddle's energy from the gas, for a part of the step", "definition": "The energy of saddle 1 less that of the reactants apart. It's negative where the saddle lies below the gas's level.", "eV": {"r²SCAN+rVV10": -0.28, "HSE06-D3(BJ)": -0.34, "rev-vdW-DF2": -0.2, "RPBE": 0.81}, "agreement": "The slab's 3 methods with dispersion agree on the sign, and span 0.14 eV, or 50% of r²SCAN+rVV10's value. RPBE, without dispersion, has the opposite sign to r²SCAN+rVV10.", "zero_point_term_to_add_eV": {"r²SCAN+rVV10": 0.06}}, {"quantity": "reverse barrier, for a part of the step, out of an earlier well", "definition": "The energy of saddle 1 less that of intermediate 2. It's the largest such rise on the way back from the path's end. In RPBE, another of the path's saddles or minima gives a larger value, which is the one given. Intermediate 2 comes before the step's own change is complete, and from the path's end back to it the largest rise is only 0.01 eV in r²SCAN+rVV10.", "eV": {"r²SCAN+rVV10": 0.5, "HSE06-D3(BJ)": 0.45, "rev-vdW-DF2": 0.44, "RPBE": 0.31}, "agreement": "The slab's 3 methods with dispersion span 0.06 eV, or 12% of r²SCAN+rVV10's value.", "zero_point_term_to_add_eV": {"r²SCAN+rVV10": 0.04}}, {"quantity": "largest rise", "definition": "Each method's own largest rise from one state to a later one, between the reactants and the products, among the states that it calculated. In r²SCAN+rVV10 it's from the path's start to saddle 1.", "eV": {"r²SCAN+rVV10": 0.22, "HSE06-D3(BJ)": 0.2, "rev-vdW-DF2": 0.21, "RPBE": 0.81}, "agreement": "The slab's 3 methods with dispersion span 0.02 eV, or 9% of r²SCAN+rVV10's value.", "zero_point_term_to_add_eV": {"r²SCAN+rVV10": 0.02}}, {"quantity": "adsorption energy", "definition": "The energy of intermediate 1 less that of the reactants apart. It's negative where the gas binds. In that state O170–Si183 formed already, though none of the step's bonds has parted. Only places near the reacting sites were searched.", "eV": {"r²SCAN+rVV10": -0.57, "HSE06-D3(BJ)": -0.63, "rev-vdW-DF2": -0.47, "RPBE": 0.63}, "agreement": "The slab's 3 methods with dispersion agree on the sign, and span 0.16 eV, or 28% of r²SCAN+rVV10's value. RPBE, without dispersion, has the opposite sign to r²SCAN+rVV10.", "zero_point_term_to_add_eV": {"r²SCAN+rVV10": 0.07}}, {"quantity": "reaction energy", "definition": "The energy of the products apart less that of the reactants apart. It's negative where the step releases energy. The surface after was relaxed from this path's end, and may not be in its lowest form.", "eV": {"r²SCAN+rVV10": -0.59, "HSE06-D3(BJ)": -0.65, "rev-vdW-DF2": -0.53, "RPBE": -0.07}, "agreement": "The slab's 3 methods with dispersion agree on the sign, and span 0.12 eV, or 20% of r²SCAN+rVV10's value. RPBE, without dispersion, has the same sign as r²SCAN+rVV10.", "zero_point_term_to_add_eV": {"r²SCAN+rVV10": -0.08}}, {"quantity": "reaction energy before anything leaves", "definition": "The energy of the path's end less that of the reactants apart.", "eV": {"r²SCAN+rVV10": -0.77, "HSE06-D3(BJ)": -0.77, "rev-vdW-DF2": -0.64, "RPBE": 0.49}, "agreement": "The slab's 3 methods with dispersion agree on the sign, and span 0.13 eV, or 17% of r²SCAN+rVV10's value. RPBE, without dispersion, has the opposite sign to r²SCAN+rVV10.", "zero_point_term_to_add_eV": {"r²SCAN+rVV10": -0.02}}, {"quantity": "desorption energy of what leaves", "definition": "The energy of the products apart less that of the path's end. It includes the surface's relaxation afterwards, and no barrier to it was searched for.", "eV": {"r²SCAN+rVV10": 0.17, "HSE06-D3(BJ)": 0.13, "rev-vdW-DF2": 0.1, "RPBE": -0.56}, "agreement": "The slab's 3 methods with dispersion agree on the sign, and span 0.07 eV, or 41% of r²SCAN+rVV10's value. RPBE, without dispersion, has the opposite sign to r²SCAN+rVV10.", "zero_point_term_to_add_eV": {"r²SCAN+rVV10": -0.06}}], "notes": ["Where two minima follow each other on the path, the saddle between them wasn't located. They can differ in conformation or in bonding.", "A separate search over sites and conformers found no product of this equation alone that lies more than 0.05 eV below this path's.", "No rate is given, since the barrier or the vibrations that were calculated don't support one.", "HSE06-D3(BJ)'s exact exchange is on VASP's coarser grid (PRECFOCK = Fast). "], "states": {"about": "All of these are r²SCAN+rVV10's, unless a key names another method. An atom's number is its place in the cell, and a bonded neighbour is any atom within about 1.3 times the sum of the covalent radii, which at a saddle can be a mere contact. Energies count from the surface before the step, with any arriving gas far away. An imaginary wavenumber is from DFT's curvature along a direction that the optimiser's model gave, so its size is roughly a lower limit. Stiff vibrations are the harmonic ones above 1300 cm⁻¹, of the atoms around the reacting bonds alone. A slab's gap and edges are those of the whole thin slab at its k-points, surface states and underside included, so they aren't the material's own. Where a molecule has no bound empty level, its LUMO is a state of its box. The dipole is the whole cell's, and is positive where its positive end is on top. Bader's charges are from VASP's smooth valence density, in basins that critic2 found, and in tests lay up to 0.23 e from those of our DFT code (about 6% of Si's, and 10% of H's). ", "in_order": [{"state": "the surface before the step", "is": "a minimum", "lengths_Å": {"O170–H177": 0.96}, "stiff_vibrations_per_cm": [3880], "bonded_neighbours_Å": {"O170": "H177 0.96, Al155 1.70", "H177": "O170 0.96"}, "bader_charges_e": {"O170": -1.45, "H177": 0.63}, "gap_eV": {"r²SCAN+rVV10": 5.72, "HSE06-D3(BJ)": 6.73}, "band_edges_from_the_vacuum_eV": {"r²SCAN+rVV10": {"highest_filled": -7.48, "lowest_empty": -1.76}, "HSE06-D3(BJ)": {"highest_filled": -8.36, "lowest_empty": -1.63}}, "dipole_e_Å": -0.02}, {"state": "the arriving gas", "is": "a molecule of SiH₂Cl₂", "lengths_Å": {"Si183–Cl186": 2.04}, "stiff_vibrations_per_cm": [2263, 2276], "bonded_neighbours_Å": {"Si183": "H184 1.47, H185 1.47, Cl186 2.04, Cl187 2.04", "Cl186": "Si183 2.04"}, "bader_charges_e": {"Si183": 2.75, "Cl186": -0.75}, "homo_lumo_gap_eV": {"r²SCAN+rVV10": 7.39, "HSE06-D3(BJ)": 8.03}}, {"state": "the path's start", "is": "a minimum", "energy_eV": -0.51, "lengths_Å": {"H177–Cl186": 3.44, "Si183–O170": 3.11, "O170–H177": 0.96, "Si183–Cl186": 2.05}, "stiff_vibrations_per_cm": [2282, 2324, 3871], "bonded_neighbours_Å": {"O170": "H177 0.96, Al155 1.70", "H177": "O170 0.96", "Si183": "H185 1.46, H184 1.47, Cl186 2.05, Cl187 2.05", "Cl186": "Si183 2.05"}, "bader_charges_e": {"O170": -1.45, "H177": 0.64, "Si183": 2.75, "Cl186": -0.75, "sum over the atoms from the gas": 0.0}, "gap_eV": {"r²SCAN+rVV10": 5.74, "HSE06-D3(BJ)": 6.73}, "dipole_e_Å": -0.2}, {"state": "saddle 1", "is": "a saddle", "energy_eV": -0.28, "lengths_Å": {"H177–Cl186": 2.41, "Si183–O170": 1.91, "O170–H177": 0.97, "Si183–Cl186": 2.13}, "angles_deg": {"O170–H177–Cl186": 98, "Si183–Cl186–H177": 64, "H177–O170–Si183": 111, "Cl186–Si183–O170": 84}, "stiff_vibrations_per_cm": [2175, 2254, 3706], "bonded_neighbours_Å": {"O170": "H177 0.97, Al155 1.78, Si183 1.91", "H177": "O170 0.97", "Si183": "H185 1.47, H184 1.48, O170 1.91, Cl186 2.13, Cl187 2.20", "Cl186": "Si183 2.13"}, "bader_charges_e": {"O170": -1.51, "H177": 0.68, "Si183": 2.78, "Cl186": -0.76}, "gap_eV": {"r²SCAN+rVV10": 5.29, "HSE06-D3(BJ)": 6.03}, "dipole_e_Å": -0.33}, {"state": "intermediate 1", "is": "a minimum", "energy_eV": -0.57, "lengths_Å": {"H177–Cl186": 2.45, "Si183–O170": 1.77, "O170–H177": 0.97, "Si183–Cl186": 2.19}, "stiff_vibrations_per_cm": [2261, 2318, 3614], "bonded_neighbours_Å": {"O170": "H177 0.97, Si183 1.77, Al155 1.83", "H177": "O170 0.97", "Si183": "H184 1.46, H185 1.47, O170 1.77, Cl186 2.19, Cl187 2.33", "Cl186": "Si183 2.19"}, "bader_charges_e": {"O170": -1.53, "H177": 0.69, "Si183": 2.78, "Cl186": -0.77}, "gap_eV": {"r²SCAN+rVV10": 5.55, "HSE06-D3(BJ)": 6.34}, "dipole_e_Å": -0.26}, {"state": "intermediate 2", "is": "a minimum", "energy_eV": -0.79, "lengths_Å": {"H177–Cl186": 1.7, "Si183–O170": 1.69, "O170–H177": 1.08, "Si183–Cl186": 3.52}, "stiff_vibrations_per_cm": [1349, 1913, 2286, 2314], "bonded_neighbours_Å": {"O170": "H177 1.08, Si183 1.69, Al155 1.81", "H177": "O170 1.08", "Si183": "H185 1.47, H184 1.47, O170 1.69, Cl187 2.03", "Cl186": "none"}, "bader_charges_e": {"O170": -1.55, "H177": 0.61, "Si183": 2.82, "Cl186": -0.7}, "gap_eV": {"r²SCAN+rVV10": 5.72, "HSE06-D3(BJ)": 6.74}, "dipole_e_Å": 0.16}, {"state": "saddle 2", "is": "a saddle", "energy_eV": -0.75, "lengths_Å": {"H177–Cl186": 1.46, "Si183–O170": 1.65, "O170–H177": 1.3, "Si183–Cl186": 3.47}, "angles_deg": {"O170–H177–Cl186": 166, "Si183–Cl186–H177": 30, "H177–O170–Si183": 103, "Cl186–Si183–O170": 51}, "stiff_vibrations_per_cm": [2268, 2287], "bonded_neighbours_Å": {"O170": "Si183 1.65, Al155 1.78", "H177": "Cl186 1.46", "Si183": "H184 1.47, H185 1.47, O170 1.65, Cl187 2.05", "Cl186": "H177 1.46"}, "bader_charges_e": {"O170": -1.55, "H177": 0.5, "Si183": 2.83, "Cl186": -0.59}, "gap_eV": {"r²SCAN+rVV10": 5.69, "HSE06-D3(BJ)": 6.72}, "dipole_e_Å": 0.05}, {"state": "the path's end", "is": "a minimum", "energy_eV": -0.77, "lengths_Å": {"H177–Cl186": 1.34, "Si183–O170": 1.63, "O170–H177": 1.59, "Si183–Cl186": 3.53}, "stiff_vibrations_per_cm": [2154, 2249, 2274], "bonded_neighbours_Å": {"O170": "Si183 1.63, Al155 1.75", "H177": "Cl186 1.34", "Si183": "H184 1.47, H185 1.48, O170 1.63, Cl187 2.06", "Cl186": "H177 1.34"}, "bader_charges_e": {"O170": -1.59, "H177": 0.42, "Si183": 2.84, "Cl186": -0.47}, "gap_eV": {"r²SCAN+rVV10": 5.71, "HSE06-D3(BJ)": 6.73}, "dipole_e_Å": 0.07}, {"state": "the surface after the step", "is": "a minimum", "lengths_Å": {"Si183–O170": 1.6}, "stiff_vibrations_per_cm": [2228, 2264], "bonded_neighbours_Å": {"O170": "Si183 1.60, Al155 1.71", "Si183": "H184 1.47, H185 1.48, O170 1.60, Cl187 2.09"}, "bader_charges_e": {"O170": -1.63, "Si183": 2.85}, "gap_eV": {"r²SCAN+rVV10": 5.74, "HSE06-D3(BJ)": 6.76}, "band_edges_from_the_vacuum_eV": {"r²SCAN+rVV10": {"highest_filled": -7.45, "lowest_empty": -1.71}, "HSE06-D3(BJ)": {"highest_filled": -8.32, "lowest_empty": -1.56}}, "dipole_e_Å": 0.0}, {"state": "the leaving gas", "is": "a molecule of HCl", "lengths_Å": {"H177–Cl186": 1.28}, "stiff_vibrations_per_cm": [2973], "bonded_neighbours_Å": {"H177": "Cl186 1.28", "Cl186": "H177 1.28"}, "bader_charges_e": {"H177": 0.29, "Cl186": -0.29}, "homo_lumo_gap_eV": {"r²SCAN+rVV10": 7.8, "HSE06-D3(BJ)": 8.31}}]}, "structures": {"about": "Positions in Å of the reacting groups and the atoms that hold them, with the vacuum along +z. The slab is periodic in its plane, so two bonded atoms may be printed a cell apart. The minima and saddles are r²SCAN+rVV10's.", "the path's start": "Al155 9.14 4.17 16.10; O170 9.09 4.27 17.80; H177 9.53 3.66 18.39; Si183 7.21 6.26 19.27; H184 6.28 7.28 19.78; H185 7.31 6.21 17.81; Cl186 6.58 4.44 19.98; Cl187 9.06 6.70 20.05", "saddle 1": "Al155 9.10 4.16 16.05; O170 8.88 4.07 17.81; H177 8.85 3.22 18.28; Si183 8.26 5.48 18.94; H184 8.16 6.43 20.08; H185 7.32 5.95 17.90; Cl186 7.40 3.89 20.08; Cl187 10.21 6.36 18.47", "saddle 2": "Al155 9.11 4.18 16.03; O170 8.98 4.22 17.80; H177 8.08 3.35 18.18; Si183 8.81 5.44 18.91; H184 8.84 4.84 20.25; H185 7.59 6.22 18.64; Cl186 6.86 2.60 18.46; Cl187 10.44 6.66 18.72", "the path's end": "Al155 9.13 4.18 16.06; O170 9.09 4.25 17.80; H177 8.13 3.11 18.35; Si183 8.89 5.40 18.93; H184 8.97 4.79 20.27; H185 7.64 6.17 18.73; Cl186 6.98 2.45 18.57; Cl187 10.45 6.74 18.77"}, "notes_on_the_results": {"doubts": ["Si183–Cl186 parted between intermediate 1 and intermediate 2, where no saddle was located, so the saddles given are those of other parts of the step."]}, "run_times": ["search for the step's paths with the learned potential PET-MAD and D3(BJ) (187 atoms): 18,960 s on 16 vCPUs (AMD EPYC).", "first guesses at the step's saddles with the learned potential PET-MAD and D3(BJ) (187 atoms): 1,061 s on 16 vCPUs (AMD EPYC).", "searches for saddles and their ends with a learned potential, and not DFT, 3 runs (187 atoms): 29 to 680 s each on one shared H100.", "turning groups about their bonds, with no energies: 8 s on 4 vCPUs (AMD EPYC).", "relaxations with a learned potential, and not DFT, 2 runs (185 to 187 atoms): 28 to 35 s each on one shared H100.", "checks of the proposed structures with the learned potential PET-MAD and D3(BJ), 2 runs (187 atoms): 79 to 456 s each on 8 vCPUs (AMD EPYC).", "r²SCAN+rVV10 relaxation in VASP, with the learned potential PET-MAD choosing the steps, 10 runs (182 to 187 atoms): 414 to 1,689 s each on 32 vCPUs (AMD EPYC, Intel Xeon).", "r²SCAN+rVV10 single point in VASP, after a rough start in RPBE, 16 runs (182 to 187 atoms): 332 to 689 s each on 32 vCPUs (AMD EPYC, Intel Xeon).", "r²SCAN+rVV10 relaxation of a molecule in VASP, with the learned potential PET-MAD choosing the steps, 2 runs (2 to 5 atoms): 38 to 144 s each on 8 vCPUs (AMD EPYC, Intel Xeon).", "r²SCAN+rVV10 single point of a molecule in VASP, after a rough start in RPBE, 2 runs (2 to 5 atoms): 70 to 125 s each on 8 vCPUs (AMD EPYC, Intel Xeon).", "r²SCAN+rVV10 search for saddles and their ends in VASP, with the learned potential PET-MAD choosing the steps, 3 runs (187 atoms): 13,469 to 34,437 s each on 32 vCPUs (AMD EPYC, Intel Xeon).", "search for the lowest product with the learned potential PET-MAD and D3(BJ) (187 atoms): 648 s on 16 vCPUs (AMD EPYC).", "rev-vdW-DF2 single point of a molecule in VASP, after a rough start in RPBE, 2 runs (2 to 5 atoms): 35 to 38 s each on 8 vCPUs (AMD EPYC, Intel Xeon).", "RPBE single point of a molecule in VASP, after a rough start in RPBE, 2 runs (2 to 5 atoms): 11 to 23 s each on 8 vCPUs (AMD EPYC).", "HSE06-D3(BJ) single point of a molecule in VASP, after a rough start in RPBE, 2 runs (2 to 5 atoms): 22 to 33 s each on 8 vCPUs (AMD EPYC).", "rev-vdW-DF2 single point in VASP, after a rough start in RPBE, 8 runs (182 to 187 atoms): 253 to 387 s each on 16 vCPUs (AMD EPYC, Intel Xeon).", "RPBE single point in VASP, after a rough start in RPBE, 8 runs (182 to 187 atoms): 224 to 361 s each on 16 vCPUs (AMD EPYC, Intel Xeon).", "HSE06-D3(BJ) single point in VASP, after a rough start in RPBE, 8 runs (182 to 187 atoms): 776 to 1,352 s each on 32 vCPUs (AMD EPYC, Intel Xeon).", "r²SCAN+rVV10 force constants by finite differences in VASP, 8 runs (182 to 187 atoms): 4,240 to 9,824 s each on 32 vCPUs (AMD EPYC, Intel Xeon).", "r²SCAN+rVV10 force constants by finite differences in VASP, 2 runs (2 to 5 atoms): 238 to 984 s each on 8 vCPUs (AMD EPYC, Intel Xeon)."]}